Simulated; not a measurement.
{"formula": "LaScGa2", "space_group": "Amm2", "property": "relaxed structure and formation energy", "method": {"name": "r²SCAN", "program": "dft", "known_error": "On alloys and other crystals with few anions or none in our tests, it missed measured formation enthalpies by 0.05 eV per atom and volumes by 1.5% on average. Its competing phases and elements may have used any of our builds. Put on one zero, their energies agreed within 0.13 meV per atom in nine of ten, but about one magnetic run in fifty ended in another state."}, "notes": ["A learned potential took the relaxation's first steps, and DFT finished it. No distortion of lower symmetry was looked for, except any that an order of spins or orbitals brings, so the crystal may be unstable against one.", "The hull is built from a list of measured and predicted phases of these elements, in the same method. Most of those were relaxed by a learned potential and then loosely by DFT, which in a few left the potential's cell as it was.", "In our tests the cohesive energies of 22 transition metals missed by 0.4 eV per atom on average, and a compound carries its elements' errors in proportion.", "The states at the Fermi level are averaged over about 0.1 eV.", "A label such as Ga1 counts that element's sites, in the structure's order.", "The formation energy is relative to double hcp La, hcp Sc (ferromagnetic in r²SCAN, unlike the real metal; the moments lower that metal by about 40 meV per Sc atom) and α-Ga.", "Our list of phases has no other structure of this formula, so none was compared."], "values": {"formation_energy_eV_per_atom": -0.623, "energy_above_hull_meV_per_atom": 81, "cohesive_energy_eV_per_atom": 4.03, "band_gap_eV": 0.0, "states_at_fermi_level_per_eV_per_atom": 0.63, "unenhanced_sommerfeld_coefficient_mJ_per_K2_per_mol_of_atoms": 1.48, "density_g_per_cm3": 5.48, "volume_Å3_per_atom": 24.48, "magnetic_order": "none", "dimensions_of_bonding": 3, "is_polar": true, "nearest_neighbours_Å": {"Ga–Ga": 2.57, "Sc–Ga": 2.97, "La–Ga": 3.1}, "neighbours": {"La": "7 Ga (5 at 3.10 and 2 at 3.32 Å) and 6 Sc (2 at 3.64 and 4 at 3.94 Å)", "Sc": "7 Ga (2 at 2.97, 4 at 2.99 and 1 at 3.57 Å) and 6 La (2 at 3.64 and 4 at 3.94 Å)", "Ga1": "2 Ga at 2.57 Å (104° apart), 4 Sc at 2.99 Å and 3 La (1 at 3.10 and 2 at 3.32 Å)", "Ga2": "2 Ga at 2.57 Å (104° apart), 3 Sc (2 at 2.97 and 1 at 3.57 Å) and 4 La at 3.10 Å"}, "lowest_mixture_of_other_formulas": [{"formula": "La2Sc3Ga4", "space_group": "P2_1/c", "share_of_atoms": 0.75, "formation_energy_eV_per_atom": -0.666, "structure_is_from": "Alexandria"}, {"formula": "LaGa2", "space_group": "P6/mmm", "share_of_atoms": 0.25, "formation_energy_eV_per_atom": -0.819, "structure_is_from": "the Materials Project"}], "energy_above_that_mixture_meV_per_atom": 81}, "structure": {"cell": {"a": 4.061, "b": 4.283, "c": 11.263}, "sites": [["La", "2a", 0, 0, 0], ["Sc", "2b", 0.5, 0, 0.2682], ["Ga", "2a", 0, 0, 0.7248], ["Ga", "2b", 0.5, 0, 0.5852]], "relaxed_in": "r²SCAN", "before_relaxation": {"source": "a calculated one from the Open Quantum Materials Database", "space_group": "Amm2", "cell": {"a": 4.067, "b": 4.289, "c": 11.138}, "sites": [["La", "2a", 0, 0, 0], ["Sc", "2b", 0.5, 0, 0.2725], ["Ga", "2a", 0, 0, 0.7245], ["Ga", "2b", 0.5, 0, 0.5815]]}}, "notes_on_the_results": {"notes": ["No lower state came from starting with parallel or opposed spins. The first, coarse run had moments, which died in the relaxation."]}, "run_times": {"relaxation_and_ground_state": ["The learned potential PET-MAD, first guess at the structure, which DFT may not use (4 atoms): 15 s on 4 vCPUs (AMD EPYC).", "r²SCAN single point, 10 runs: from 6 s (4 atoms, 480 k-points, light settings) to 20 s (8 atoms, 288 k-points, spin-polarised, light settings) on 4 vCPUs (AMD EPYC), summing to 1.9 min.", "r²SCAN single point, 2 runs (8 atoms, spin-polarised, light settings): 7 s (270 k-points) and 8 s (240 k-points) on 16 vCPUs (AMD EPYC).", "r²SCAN relaxation, 3 runs (4 atoms, 5 steps): from 10 s (400 k-points, spin-polarised) to 12 s (2,048 k-points) on 16 vCPUs (AMD EPYC), summing to 32 s.", "r²SCAN single point with band energies (4 atoms, 480 k-points, bands at 347 k-points): 12 s on 4 vCPUs (AMD EPYC).", "Together these used 22 vCPU-minutes."]}}